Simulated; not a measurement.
{"formula": "SmOs2", "space_group": "P6_3/mmc", "property": "orbital make-up of the electronic states", "method": {"name": "r²SCAN, with Löwdin's projections of the states", "program": "our DFT code", "known_error": "In our tests on 61 crystals, our DFT code and VASP agreed within 0.05 eV on a centre and 1 point on a share nine times in ten, but another choice of orbitals often changes a share by 10 to 60% of itself, and typically moves a centre by 0.1 eV, or by 0.3 for an early metal's d and 0.7 for a metal's p."}, "notes": ["Our DFT code projects the states on free atoms' orbitals, made orthogonal by Löwdin's method, and our own script averages over energy, so counts and shares are approximate.", "A shell's centre is the mean energy of the middle 80% of its filled states, over all its element's atoms, and its marks are the means around their 10% and 90% points. Its count includes its share of the bonds, so a formally empty shell has one too.", "Energies are from the Fermi level, and states are counted down to −12 eV, or −17 for Sm 5d. A shell may have gaps between its marks, so its centre is a mean and needn't be a level. Weight in a distant band can pull a mark far out, and the centre too.", "Densities of states are of both spins, and are converged to about 5%, except beside narrow peaks and in dips. Those at the Fermi level are averaged over about 0.1 eV, so beside a steep edge they take in its tail.", "The rest of the states lies in shells that aren't named, such as most elements' outer s, or in no orbital, as between the atoms. Most metals' empty p shells aren't projected on, so their neighbours' counts and shares take in part of that weight.", "The d shell of Sm is wide enough to take in part of the neighbours' states, so its weight in the filled states and at the Fermi level can be too high.", "These states are calculated without spin–orbit coupling, which would split Os 5d.", "The remaining notes are on the crystal's structure and ground state.", "Sm is calculated as trivalent, with its 4f electrons held in the core, so their moment and levels are left out. Its PAW file is pslibrary's, regenerated with an added f projector that was set by agreement with VASP.", "The ground state's values with spin–orbit coupling are our DFT code's without it, plus the changes that VASP finds in r²SCAN, since our DFT code can't add it with our PAW files that hold 4f electrons in the core."], "caution": "The crystal's structure or ground state is in some doubt; see the notes after the results.", "structure": {"cell": {"a": 5.298, "c": 9.058}, "sites": [["Sm", "4f", "1/3", "2/3", 0.065], ["Os", "2a", 0, 0, 0], ["Os", "6h", 0.83, 0.66, 0.25]], "relaxed_in": "r²SCAN", "starting_structure": "a calculated one from the Materials Project"}, "values": {"filled_shells": {"Sm 5d": {"electrons_per_atom": 2.3, "centre_eV": -2.71, "lower_mark_eV": -5.3, "upper_mark_eV": -0.6}, "Os 5d": {"electrons_per_atom": 6.9, "centre_eV": -2.86, "lower_mark_eV": -5.0, "upper_mark_eV": -0.6}}, "states_at_the_fermi_level_per_eV_per_atom": 0.98, "mean_states_per_eV_per_atom_in_ranges_from_the_fermi_level": {"−1.5 to 0 eV": 0.92, "−0.3 to 0 eV": 0.91, "0 to 0.3 eV": 0.85, "0 to 1.5 eV": 0.82}, "shares_at_the_fermi_level_percent": {"Os 5d": 79, "Sm 5d": 14, "the rest": 8}, "states_at_the_fermi_level_per_eV_per_atom_of_its_element": {"Sm 5d": 0.4, "Os 5d": 1.16}}, "ground_state": {"method": "r²SCAN", "program": "our DFT code", "energy_above_hull_meV_per_atom": 0, "magnetic_order_without_4f_moments": "none"}, "notes_on_the_results": {"notes": ["Within 1.5 eV of the Fermi level the density of states, per eV and atom and averaged over about 0.1 eV, is highest (1.47) at +1.35 eV. Within 1.5 eV of the Fermi level it is lowest (0.32) at +0.90 eV.", "The remaining notes are on the crystal's structure and ground state.", "Learned potentials relaxed some other structures of this formula and put them higher, and DFT didn't calculate them, so one may still be lower."]}, "run_times": {"this_property": ["Our DFT code, r²SCAN single point with density of states (12 atoms, 256 k-points, 1,568-point k-mesh for the density of states): 22 s on 16 vCPUs (AMD EPYC)."]}}